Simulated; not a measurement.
{"formula": "S", "space_group": "Cc", "property": "effective masses", "method": {"name": "r²SCAN+rVV10 without spin–orbit coupling or phonons, as the bare bands' conductivity masses, averaged over each edge's carriers at 300 K", "program": "The DFT code and BoltzTraP2 26.3.1", "known_error": "In our tests against HSE06 with spin–orbit coupling, r²SCAN's mean masses were 8% off for the electrons of 12 semiconductors and 13% off for the holes of nine, which were mostly too light."}, "notes": ["A carrier's mass is the harmonic mean over directions.", "The distance to the next band is the least at one k-point, among the states within 0.1 eV of the edge.", "Coordinates of k are in the reciprocal axes of the conventional cell.", "The remaining notes are on the crystal's structure and ground state.", "Another structure of this formula, a measured one (COD 9011362) in space group Fddd, made of separate S₈ molecules, lies 84 meV per atom below the crystal.", "The gap in r²SCAN+rVV10 is typically 20 to 30% too narrow, by our tests."], "values": {"electron_mass_mₑ": 1.4, "electron_masses_by_direction_mₑ": {"at 18° from the normal to the bc plane": 0.77, "at 18° from c": 1.4, "along b": 14}, "electron_density_of_states_mass_mₑ": 2.6, "effective_density_of_conduction_states_at_300_K_per_cm3": 1.1e+20, "conduction_bottom_at": "near k = (0.46, 0, −0.47)", "distance_to_the_next_conduction_band_eV": 0.41, "hole_mass_mₑ": 1.7, "hole_masses_by_direction_mₑ": {"at 9° from c": 0.65, "along b": 7.2, "at 9° from the normal to the bc plane": 8.1}, "hole_density_of_states_mass_mₑ": 2.9, "effective_density_of_valence_states_at_300_K_per_cm3": 1.3e+20, "valence_top_at": "Γ", "distance_to_the_next_valence_band_eV": 0.0}, "structure": {"cell": {"a": 7.655, "b": 14.708, "c": 5.772, "beta": 113.18}, "sites": [["S", "4a", 0, 0.0422, 0], ["S", "4a", 0.1168, 0.3323, 0.4725], ["S", "4a", 0.2106, 0.2004, 0.5088], ["S", "4a", 0.3294, 0.1707, 0.8895], ["S", "4a", 0.3532, 0.4411, 0.1334]], "relaxed_in": "r²SCAN+rVV10", "starting_structure": "a calculated one from the Open Quantum Materials Database"}, "ground_state": {"method": "r²SCAN+rVV10", "program": "dft", "energy_above_hull_meV_per_atom": 84, "magnetic_order": "none"}, "run_times": {"this_property": ["r²SCAN+rVV10 single point with band energies, 5 runs (10 atoms, 36 k-points): from 10 s (bands at 64 k-points) to 15 s (bands at 320 k-points) on 16 vCPUs, summing to 64 s.", "BoltzTraP2, band interpolation and Boltzmann transport (10 atoms, 4 bands, 565 irreducible k-points): 5 s on 4 vCPUs (Intel Xeon).", "Together these used 17 vCPU-minutes."]}}